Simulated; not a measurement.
{"formula": "CaPd4Pt2", "space_group": "I4/mmm", "property": "plasma frequency and Fermi velocity", "method": {"name": "r²SCAN", "program": "The DFT code and BoltzTraP2 26.3.1", "known_error": "In our tests on 28 metals, its plasma frequencies missed the measured ones by 13% in the median and were mostly too high, most of all in the magnets Fe and FeSn, at 1.7 and 2.6 times the measured."}, "notes": ["BoltzTraP2 interpolated the bands from 1183 irreducible k-points. The sums over the Fermi surface are at 300 K, without spin–orbit coupling. The plasma frequency is Drude's, unscreened. All electrons are taken to have one mean free path λ, which isn't calculated. Correlations that make electrons heavier are left out."], "values": {"plasma_frequency_eV": 4.89, "rms_fermi_velocity_1e5_m_per_s": 3.96, "resistivity_times_mean_free_path_1e-16_ohm_m2": 9.58, "lowest_plasma_frequency_eV": 4.48, "highest_plasma_frequency_eV": 5.62, "resistivity_times_mean_free_path_along_best_axis_1e-16_ohm_m2": 8.24, "resistivity_times_mean_free_path_along_worst_axis_1e-16_ohm_m2": 10.4}, "structure": {"cell": {"a": 6.684, "c": 5.3}, "sites": [["Ca", "2a", 0, 0, 0], ["Pd", "8h", 0.2961, 0.2961, 0], ["Pt", "4d", 0, 0.5, 0.25]], "relaxed_in": "r²SCAN", "starting_structure": "a calculated one from the Alexandria database"}, "ground_state": {"method": "r²SCAN", "program": "dft", "energy_above_hull_meV_per_atom": 55, "magnetic_order": "none"}, "notes_on_the_results": {"notes": ["The plasma frequency is 4.48 eV in the ab plane and 5.62 along c, with a root mean square of 4.89. On their own k-mesh, these sums have 0.99 states per eV and atom at the Fermi level.", "The resistivity times λ is 10.4 × 10⁻¹⁶ Ω m² in the ab plane and 8.24 along c, with a harmonic mean of 9.58."]}, "run_times": {"this_property": ["r²SCAN single point with band energies, 2 runs (7 atoms, 360 k-points): 16 s (bands at 75 k-points) and 24 s (bands at 196 k-points) on 4 vCPUs (AMD EPYC).", "r²SCAN single point with band energies, 5 runs (7 atoms, 360 k-points): from 8 s (bands at 320 k-points) to 16 s (bands at 1,183 k-points) on 16 vCPUs (AMD EPYC), summing to 57 s.", "BoltzTraP2, band interpolation and Boltzmann transport, 4 runs (7 atoms): from 7 s (8 bands, 75 irreducible k-points) to 19 s (9 bands, 1,183 irreducible k-points) on 4 vCPUs (AMD EPYC), summing to 44 s.", "Together these used 21 vCPU-minutes."]}}